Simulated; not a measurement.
{"formula": "KTlCO3", "space_group": "C2/c", "property": "band gap", "method": {"name": "HSE06, without phonons or spin–orbit coupling, but for the values that name the coupling", "program": "dft", "known_error": "In our tests on 56 compounds of Tl, Pb or Bi, HSE06 without spin–orbit coupling missed the measured gap by 0.5 eV on average, and was usually too wide."}, "notes": ["HSE06's band edges were sought on its k-mesh, at points where the ground state's bands lie at or near their edges, and where its own levels pointed to a narrower gap. So a place that symmetry doesn't fix is usually taken from those bands, and is only rough.", "The change that spin–orbit coupling makes to the gap is from HSE06 made self-consistent with it.", "In our tests on 16 gaps under 4 eV, HSE06 with the coupling was 0.2 eV narrower than measured on average, and it can be 1 eV narrower in an ionic crystal.", "Coordinates of k are in the reciprocal axes of the conventional cell."], "values": {"band_gap_eV": 4.53, "gap_type": "indirect", "valence_top_at": "near k = (0.3, 1, −0.43)", "conduction_bottom_at": "zone-boundary point k = (0.5, 0.5, −0.5)", "least_direct_gap_eV": 4.66, "least_direct_gap_at": "zone-boundary point k = (0.5, 0.5, −0.5)", "band_gap_with_spin_orbit_eV": 4.33, "least_direct_gap_with_spin_orbit_eV": 4.47}, "structure": {"cell": {"a": 5.891, "b": 9.88, "c": 6.793, "beta": 98.39}, "sites": [["K", "4a", 0, 0, 0], ["Tl", "4e", 0, 0.3368, 0.25], ["C", "4e", 0, 0.6583, 0.25], ["O", "4e", 0, 0.7883, 0.25], ["O", "8f", 0.1693, 0.4079, 0.6941]], "relaxed_in": "r²SCAN", "starting_structure": "a calculated one, made by putting other elements into a structure from the Materials Project or the Crystallography Open Database and relaxing it with the learned potential PET-OMat"}, "ground_state": {"method": "r²SCAN", "program": "dft", "energy_above_hull_meV_per_atom": 10, "band_gap_eV": 3.65, "band_gap_with_spin_orbit_eV": 3.45, "magnetic_order": "none"}, "run_times": {"this_property": ["HSE06 single point with band energies, 2 runs (12 atoms): 11 s (3×3×3 k-mesh, bands at 2 k-points) and 14 s (30 k-points, bands at 6 k-points) on 16 vCPUs (Intel Xeon).", "HSE06+SOC single point with band energies (12 atoms, 3×3×3 k-mesh, bands at 2 k-points): 69 s on 16 vCPUs (Intel Xeon).", "Together these used 25 vCPU-minutes."]}}